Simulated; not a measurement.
{"formula": "RbCaNdCl6", "space_group": "P-31c", "property": "band gap", "method": {"name": "HSE06, without phonons or spin–orbit coupling", "program": "our DFT code"}, "notes": ["HSE06's band edges were sought on its k-mesh, at points where the ground state's bands lie at or near their edges, and where its own levels pointed to a narrower gap. So a place that symmetry doesn't fix is usually taken from those bands, and is only rough.", "Real 4f levels can lie within the gap, and absorb light below it.", "Coordinates of k are in the reciprocal axes of the conventional cell.", "The remaining notes are on the crystal's structure and ground state.", "Nd is calculated as trivalent, with its 4f electrons held in the core, so their moment and levels are left out. Its PAW file is pslibrary's, regenerated with an added f projector that was set by agreement with VASP."], "structure": {"cell": {"a": 7.196, "c": 13.357}, "sites": [["Rb", "2b", 0, 0, 0], ["Ca", "2c", "1/3", "2/3", 0.25], ["Nd", "2d", "2/3", "1/3", 0.25], ["Cl", "12i", -0.0016, 0.3756, 0.6345]], "relaxed_in": "r²SCAN+rVV10", "starting_structure": "a calculated one from the Alexandria database"}, "values": {"band_gap_eV": 6.59, "gap_type": "indirect", "valence_top_at": "near k = (0.17, 0.11, 0)", "conduction_bottom_at": "M", "least_direct_gap_eV": 6.63, "least_direct_gap_at": "near k = (0.42, 0, 0)"}, "ground_state": {"method": "r²SCAN+rVV10", "program": "our DFT code", "energy_above_hull_meV_per_atom": 60, "band_gap_eV": 5.7, "magnetic_order_without_4f_moments": "none"}, "notes_on_the_results": {"notes": ["At their nearest, the two edges' k-points lie 0.30 Å⁻¹ apart."], "on_the_method": {"known_error": "In our tests on 19 halides to which it gave over 6 eV, HSE06 was 2 eV narrower than the measured gap on average."}}, "run_times": {"this_property": ["Our DFT code, HSE06 single point with band energies (18 atoms, 12 k-points, bands at 6 k-points): 3.2 min on 16 vCPUs (Intel Xeon)."]}}